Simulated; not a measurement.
{"formula": "Ca3SnTe4", "space_group": "P4/mmm", "property": "electric field gradients and quadrupole couplings", "method": {"name": "r²SCAN+rVV10", "program": "dft", "known_error": "In our tests on 74 crystals, 83 quadrupole couplings of various elements lay typically 10% from the measured ones, and within 25% four times in five, though small ones can be far off."}, "notes": ["The gradients are for atoms at rest. Vzz is the tensor's principal value of largest size. A coupling is the size of eQVzz/h, for the isotope's tabulated quadrupole moment Q (Stone, IAEA, INDC(NDS)-0833, 2021). A site's number counts its element's sites in the structure's order.", "Spin–orbit coupling is left out, which can move the gradients at and beside Sn and Te. In our tests it moved some heavy elements' by next to nothing, and Bi's in Bi₂Se₃ by over half.", "The remaining notes are on the crystal's structure and ground state.", "Without spin–orbit coupling, a narrow gap in r²SCAN+rVV10 of a compound of Sb, Te, Hg or Tl can be too wide as well as too narrow.", "With spin–orbit coupling a gap in r²SCAN+rVV10 is usually too narrow, so it needn't be nearer the real one than the gap without."], "values": {"sites": {"Ca1": {"Vzz_1e21_V_per_m2": 0.21, "asymmetry": 0.0, "Vzz_axis": "along c (towards a neighbouring Te)", "isotope": "43Ca", "quadrupole_coupling_size_MHz": 0.208, "highest_NQR_line_MHz": 0.045}, "Ca2": {"Vzz_1e21_V_per_m2": 0.129, "asymmetry": 0.0, "Vzz_axis": "along c (towards a neighbouring Te)", "isotope": "43Ca", "quadrupole_coupling_size_MHz": 0.127, "highest_NQR_line_MHz": 0.027}, "Sn": {"Vzz_1e21_V_per_m2": 5.15, "asymmetry": 0.0}, "Te1": {"Vzz_1e21_V_per_m2": 0.41, "asymmetry": 0.0}, "Te2": {"Vzz_1e21_V_per_m2": -26.3, "asymmetry": 0.0}, "Te3": {"Vzz_1e21_V_per_m2": 11.2, "asymmetry": 0.0}}}, "structure": {"cell": {"a": 4.486, "c": 12.738}, "sites": [["Ca", "1a", 0, 0, 0], ["Ca", "2h", 0.5, 0.5, 0.2498], ["Sn", "1b", 0, 0, 0.5], ["Te", "1c", 0.5, 0.5, 0], ["Te", "1d", 0.5, 0.5, 0.5], ["Te", "2g", 0, 0, 0.2499]], "relaxed_in": "r²SCAN+rVV10", "starting_structure": "a calculated one, made by putting other elements into a structure from the Materials Project or the Crystallography Open Database and relaxing it with the learned potential PET-OMat"}, "ground_state": {"method": "r²SCAN+rVV10", "program": "dft", "energy_above_hull_meV_per_atom": 12, "magnetic_order": "none"}, "run_times": {"this_property": ["r²SCAN+rVV10 single point with electric field gradients (8 atoms, 144 k-points): 17 s on 4 vCPUs (AMD EPYC)."]}}